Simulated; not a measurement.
{"formula": "Fe3CuAl4", "space_group": "P4/mmm", "property": "electric field gradients and quadrupole couplings", "method": {"name": "r²SCAN", "program": "dft", "known_error": "In our tests on 74 crystals, none a known magnet or with a U, 83 quadrupole couplings lay typically 10% from the measured ones, but small ones can be far off, and in four salts with nearly degenerate d orbitals Fe's Mössbauer splittings were mostly 1.6 to 3 times too large."}, "notes": ["The gradients are for atoms at rest. Vzz is the tensor's principal value of largest size. A coupling is the size of eQVzz/h, for the isotope's tabulated quadrupole moment Q (Stone, IAEA, INDC(NDS)-0833, 2021). A site's number counts its element's sites in the structure's order.", "The gradients are those of the magnetic state, whose order, uneven filling of the orbitals or slight distortion can give a site a gradient or an asymmetry that the structure's symmetry forbids. Where it makes a site's atoms differ, the largest is given. An NQR line leaves out the hyperfine field of that order, which would split it.", "The remaining notes are on the crystal's structure and ground state.", "r²SCAN puts the magnetic metals Cr, Fe and Co too low in energy beside many of their compounds, so one that has been made can seem unstable, most of all where that element is among its competing phases.", "r²SCAN can give a metal moments that are too large, or that the real one lacks, and can choose the wrong order."], "caution": "Some of these results are doubtful; see the notes after them.", "values": {"sites": {"Fe1": {"Vzz_1e21_V_per_m2": 1.34, "asymmetry": 0.0}, "Fe2": {"Vzz_1e21_V_per_m2": 1.36, "asymmetry": 0.0}, "Cu": {"Vzz_1e21_V_per_m2": -2.6, "asymmetry": 0.0, "Vzz_axis": "along c (towards a neighbouring Fe)", "isotope": "63Cu", "quadrupole_coupling_size_MHz": 13.8, "highest_NQR_line_MHz": 6.92}, "Al1": {"Vzz_1e21_V_per_m2": 0.37, "asymmetry": 0.0, "isotope": "27Al", "quadrupole_coupling_size_MHz": 1.32, "highest_NQR_line_MHz": 0.395}, "Al2": {"Vzz_1e21_V_per_m2": -0.03}}}, "structure": {"cell": {"a": 2.983, "c": 11.169}, "sites": [["Fe", "1a", 0, 0, 0], ["Fe", "2g", 0, 0, 0.2447], ["Cu", "1b", 0, 0, 0.5], ["Al", "2h", 0.5, 0.5, 0.125], ["Al", "2h", 0.5, 0.5, 0.3672]], "relaxed_in": "r²SCAN", "starting_structure": "a calculated one from the Alexandria database"}, "ground_state": {"method": "r²SCAN", "program": "dft", "energy_above_hull_meV_per_atom": 44, "magnetic_order": "antiferromagnetic"}, "notes_on_the_results": {"notes": ["By Löwdin's projections, Cu's d orbitals hold 9.71 electrons, and dxy + dx²−y² − (dxz + dyz)/2 − dz² is +0.01, with z along the axis of Vzz. These counts move charge from anions to cations, so they compare only between sites with like neighbours, and to about 0.03 electron. A positive imbalance makes Vzz more positive, but uneven p orbitals, which aren't counted, often outweigh it.", "At Fe1, Fe2, Al1 and Al2, a coarser mesh of k-points may change the gradient by up to a quarter, or by 0.04 × 10²¹ V/m² where it is small.", "At Al2 the asymmetry comes out as 0.00, and 27Al's coupling and highest NQR line as 0.104 and 0.031 MHz. Only Vzz is given as a value, and it shows only that the gradient is near zero, since in a metal so small a one may be mostly the k-mesh's noise.", "The remaining notes are on the crystal's structure and ground state.", "Another structure of this formula, one from Alexandria in space group P4/mmm too, with much the same sites but 2% larger in volume, lies 16 meV per atom below the crystal."]}, "run_times": {"this_property": ["r²SCAN single point with electric field gradients, 2 runs (16 atoms, spin-polarised): 43 s (432 k-points) and 66 s (968 k-points) on 16 vCPUs (AMD EPYC).", "r²SCAN single point (16 atoms, 432 k-points, spin-polarised): 50 s on 16 vCPUs (AMD EPYC).", "Together these used 42 vCPU-minutes."]}}